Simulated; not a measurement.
{"formula": "NbFe2", "space_group": "P6_3/mmc", "property": "relaxed structure and ground state", "method": {"name": "optB86b-vdW", "program": "VASP 6.6.1", "in_general": "The crystal is relaxed with density functional theory in VASP, a plane-wave PAW code, using optB86b-vdW, a nonlocal van der Waals functional, with spin. DFT starts from a learned potential's guess (PET-MAD or PET-OMat) where that lies near the starting structure, and from the starting structure too where the guess goes far. A few collinear magnetic orders are tried wherever a moment survives, and the relaxation keeps the starting symmetry unless such an order lowers it. All this is at 0 K, for perfectly ordered crystals, without zero-point energy, spin–orbit coupling or a Hubbard U. VASP gives the energies, forces and stresses, and our own optimiser moves the atoms and the cell, with the stress corrected for the finite cutoff.", "caveats": ["This functional's exchange is a GGA's, which makes a magnetic insulator's gap far too narrow, or closes it. In our test rev-vdW-DF2 gave NiCl₂ 1.0 eV, where HSE06 gave 4.2."]}, "notes": ["This functional's exchange is a GGA's, which makes a magnetic insulator's gap far too narrow, or closes it. In our test rev-vdW-DF2 gave NiCl₂ 1.0 eV, where HSE06 gave 4.2."], "structure": {"cell": {"a": 4.73, "c": 7.799}, "sites": [["Nb", "4f", "1/3", "2/3", 0.0661], ["Fe", "2a", 0, 0, 0], ["Fe", "6h", 0.8292, 0.6584, 0.25]], "relaxed_in": "optB86b-vdW", "starting_structure": "a calculated one from the Materials Project", "before_relaxation": {"space_group": "P6_3/mmc", "cell": {"a": 4.777, "c": 8.078}, "sites": [["Nb", "4f", "1/3", "2/3", 0.0669], ["Fe", "2a", 0, 0, 0], ["Fe", "6h", 0.8297, 0.6594, 0.25]]}}, "values": {"volume_Å3_per_atom": 12.59, "density_g_per_cm3": 8.99, "band_gap_eV": 0.0, "magnetic_order": "ferrimagnetic", "net_spin_moment_μB_per_formula_unit": 0.42, "largest_atomic_spin_moment_μB": 1.15}, "notes_on_the_results": {"notes": ["Relaxed NbFe₂: space group P6_3/mmc, 12 atoms in the primitive cell, 12.59 Å³ per atom, 8.99 g/cm³", "Neighbours: Nb has 12 Fe (6 at 2.77, 3 at 2.78 and 3 at 2.80 Å) and 4 Nb (1 at 2.87 and 3 at 2.92 Å). Fe1 has 6 Fe at 2.40 Å and 6 Nb at 2.78 Å [icosahedron]. Fe2 has 6 Fe (2 at 2.31, 2 at 2.40 and 2 at 2.42 Å) and 6 Nb (4 at 2.77 and 2 at 2.80 Å) [icosahedron].", "Elemental Fe couldn't be calculated in optB86b-vdW, so there is no formation energy.", "Magnetism: undecided, since the lowest states are too close to rank with confidence. One has opposed spins and no net moment, and the results here are for another, which is ferrimagnetic, with a net moment of 0.42 μB per formula unit (μ₀M = 0.128 T). Spins are parallel out to 2.31 Å, and opposed in all of the Fe1–Fe2 pairs at 2.40 Å and in none of the Fe2–Fe2 pairs at 2.42 Å. The moments within atomic spheres, whose radii are about 0.4 of each atom's shortest bond and so grow with it, are Nb −0.11, Fe1 −1.15, Fe2 0.76 μB.", "This is the lowest state found from 29 collinear starts (one more did not converge). On the structure relaxed from parallel spins, rougher runs with fewer k-points give the states these energies in meV per Fe, by the share of pairs that are opposed: this order (all of Fe1–Fe2 at 2.40 Å, none of Fe2–Fe2 at 4.10 Å and none at 4.14 Å), 0; none of Fe2–Fe2 at 4.10 Å and all at 4.14 Å (1.0 μB on only 3/4 of the Fe), +5.6; none of Fe2–Fe2 at 4.10 Å and all at 4.14 Å (1.1 μB on only 3/4 of the Fe), +5.6. Some spins of a parallel start turned over by themselves, so there is no relaxed parallel state to compare with. The list leaves out further states, from +7.9 up.", "Band gap (optB86b-vdW): none, so it is a metal. The density of states at the Fermi level, averaged over about 0.1 eV, is 0.94 per eV per atom. Its spin polarisation is 13%, in favour of the majority spin."]}, "run_times": {"this_calculation": ["VASP, optB86b-vdW single point, 32 runs (12 atoms): from 2.1 min (196 k-points, light settings) to 21 min (196 k-points, spin-polarised, light settings) on 16 vCPUs, summing to 5.9 h.", "VASP, optB86b-vdW single point, 3 runs (24 atoms, 96 k-points, spin-polarised, light settings): 20 min to 2.2 h each on 32 vCPUs, summing to 4.0 h.", "The learned potential PET-OMat, finite-difference Hessian to precondition DFT's relaxation, 14 runs: from 9 s (12 atoms) to 16 s (24 atoms) on 4 vCPUs, summing to 3.0 min.", "VASP, optB86b-vdW relaxation, 11 runs (12 atoms, spin-polarised): from 19 min (196 k-points, 3 steps) to 4.5 h (196 k-points, 10 steps) on 16 vCPUs, summing to 12 h.", "VASP, optB86b-vdW relaxation, 3 runs (24 atoms, 72 k-points, spin-polarised): from 97 min (5 steps) to 5.7 h (13 steps) on 32 vCPUs, summing to 11 h.", "VASP, optB86b-vdW single point, with its SCF unconverged, 2 runs (24 atoms, 96 k-points, spin-polarised, light settings): 3.5 to 4.5 h each on 32 vCPUs (Intel Xeon).", "VASP, optB86b-vdW single point, with its SCF unconverged, 2 runs (12 atoms, 405 k-points, spin-polarised): 63 min each on 16 vCPUs (AMD EPYC).", "VASP, check of an input that wasn't run, unfinished: 2 s on 32 vCPUs (Intel Xeon).", "VASP, check of an input that wasn't run, unfinished: 3 s on 16 vCPUs (AMD EPYC).", "VASP, optB86b-vdW single point with band energies (12 atoms, 405 k-points, bands at 88 k-points, spin-polarised): 15 min on 16 vCPUs (AMD EPYC).", "Together these used 1071 vCPU-hours."]}}